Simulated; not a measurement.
{"formula": "LaRhPtGa2", "space_group": "P4/nmm", "property": "plasma frequency and Fermi velocity", "method": {"name": "r²SCAN", "program": "The DFT code and BoltzTraP2 26.3.1", "known_error": "In our tests on 28 metals, its plasma frequencies missed the measured ones by 13% in the median and were mostly too high, most of all in the magnets Fe and FeSn, at 1.7 and 2.6 times the measured."}, "notes": ["BoltzTraP2 interpolated the bands from 276 irreducible k-points. The sums over the Fermi surface are at 300 K, without spin–orbit coupling. The plasma frequency is Drude's, unscreened. All electrons are taken to have one mean free path λ, which isn't calculated. Correlations that make electrons heavier are left out."], "structure": {"origin_choice": 2, "cell": {"a": 4.329, "c": 10.24}, "sites": [["La", "2c", 0.25, 0.25, 0.2498], ["Rh", "2c", 0.25, 0.25, 0.6256], ["Pt", "2a", 0.75, 0.25, 0], ["Ga", "2b", 0.75, 0.25, 0.5], ["Ga", "2c", 0.25, 0.25, 0.8693]], "relaxed_in": "r²SCAN", "starting_structure": "a calculated one from the Open Quantum Materials Database"}, "values": {"plasma_frequency_eV": 4.58, "rms_fermi_velocity_1e5_m_per_s": 4.57, "resistivity_times_mean_free_path_1e-16_ohm_m2": 11.5, "lowest_plasma_frequency_eV": 2.97, "highest_plasma_frequency_eV": 5.2, "resistivity_times_mean_free_path_along_best_axis_1e-16_ohm_m2": 8.7, "resistivity_times_mean_free_path_along_worst_axis_1e-16_ohm_m2": 32.0}, "ground_state": {"method": "r²SCAN", "program": "dft", "energy_above_hull_meV_per_atom": 92, "magnetic_order": "none"}, "notes_on_the_results": {"notes": ["The plasma frequency is 5.20 eV in the ab plane and 2.97 along c, with a root mean square of 4.58. On their own k-mesh, these sums have 0.74 states per eV and atom at the Fermi level.", "The resistivity times λ is 8.70 × 10⁻¹⁶ Ω m² in the ab plane and 32.0 along c, with a harmonic mean of 11.5.", "The remaining notes are on the crystal's structure and ground state.", "The crystal lies 92 meV per atom above another structure of this formula, one from OQMD in space group P4/nmm too but with its atoms arranged differently."]}, "run_times": {"this_property": ["r²SCAN single point with band energies (10 atoms, 256 k-points, bands at 50 k-points): 21 s on 4 vCPUs (Intel Xeon).", "r²SCAN single point with band energies, 4 runs (10 atoms, 256 k-points): from 7 s (bands at 320 k-points) to 25 s (bands at 276 k-points) on 16 vCPUs, summing to 50 s.", "BoltzTraP2, band interpolation and Boltzmann transport, 3 runs (10 atoms, 9 bands): from 3 s (50 irreducible k-points) to 5 s (126 irreducible k-points) on 4 vCPUs (AMD EPYC), summing to 12 s.", "Together these used 16 vCPU-minutes."]}}